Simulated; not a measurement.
{"formula": "SrMgP3O2N5", "space_group": "P2_1/c", "property": "point defect", "of": {"defect": "O vacancy", "site": ["O", "4e", 0.2788, 0.55, 0.4502]}, "method": {"name": "HSE06 supercell at one k-point, with the atoms held where r²SCAN left them after a search in PBEsol, and corrected for its size", "program": "VASP 6.6.1, with our DFT code for the band gap and the permittivities, and pydefect 0.10.1 for the correction", "known_error": "Seven anion vacancies' levels were 0.5 eV from measured ones on average."}, "notes": ["The remaining notes are on the crystal's structure and ground state.", "The gap in r²SCAN is typically 20 to 30% too narrow, by our tests."], "caution": "Some of these results are doubtful; see the notes after them.", "structure": {"cell": {"a": 6.942, "b": 6.622, "c": 13.954, "beta": 118.42}, "sites": [["Sr", "4e", 0.0188, 0.2457, 0.3935], ["Mg", "4e", 0.4797, 0.0065, 0.115], ["P", "4e", 0.2242, 0.2406, 0.7102], ["P", "4e", 0.2408, 0.7245, 0.9116], ["P", "4e", 0.4366, 0.5172, 0.1195], ["O", "4e", 0.2125, 0.0917, 0.1298], ["O", "4e", 0.2788, 0.55, 0.4502], ["N", "4e", 0.0142, 0.6997, 0.7992], ["N", "4e", 0.2295, 0.5822, 0.0029], ["N", "4e", 0.3243, 0.0239, 0.6971], ["N", "4e", 0.3911, 0.2046, 0.3381], ["N", "4e", 0.4478, 0.6889, 0.8898]], "relaxed_in": "r²SCAN", "starting_structure": "a calculated one from the Materials Project"}, "values": {"host_band_gap_eV": 5.62, "stable_charges": null, "transition_levels": [{"charges": "+2/0", "above_valence_band_eV": 1.44, "below_conduction_band_eV": 4.18}, {"charges": "0/-2", "above_valence_band_eV": null, "below_conduction_band_eV": null}]}, "ground_state": {"method": "r²SCAN", "program": "our DFT code", "energy_above_hull_meV_per_atom": 0, "magnetic_order": "none"}, "notes_on_the_results": {"notes": ["Charges from +2 to −2 were calculated, in a supercell of 96 atoms whose images lie 9.6 Å apart. There, at one mean-value k-point, away from Γ, VASP relaxed ten defect structures with PBEsol, and then, with r²SCAN, the best at each charge that the defect held. A relaxation stops, often at its first step in the second functional, once it is predicted to gain under 4 meV more in the first or 8 meV in the second, and that gain is counted. One that runs out of steps may have up to 50 meV left. The size correction (after Kumagai and Oba) uses a static permittivity of 9.3 to 10.6 by axis. Of two sites it is on the one that is lowest at a charge of +2, by 0.90 eV in PBEsol. Its other charges were started only there, and on another site its levels may differ.", "VASP then ran HSE06 on five of the defect's structures and on the perfect cell, with the atoms held. Those are the states that were stable in r²SCAN or might become so, and the hybrid hasn't tested any other charge. The valence-band top is the perfect cell's highest level, moved by r²SCAN's step from its k-point to the true top, and the gap of 5.6 eV is HSE06's by our DFT code.", "The study in r²SCAN has these doubts. At a charge of −2, but for the move of the conduction-band bottom to HSE06's, electrons are bound hardly more deeply than in the perfect crystal, if at all, and may lie on the host. So that charge isn't counted. With the Fermi level at the conduction-band bottom, N on O's site and a distant vacancy of N together cost 2.9 eV less, so there this vacancy may turn into such a pair. Whether a charge more negative than 0 is stable isn't known, since that turns on an energy that this method can't give. The hybrid ran only on its structures, so a level beside a charge of −2 isn't settled here either.", "As the Fermi level rises through the gap, the defect's charge seems to go from +2 to 0, then −2. (+2/0) lies 1.44 eV above the valence-band top and 4.18 eV below the conduction-band bottom. It takes more than one electron at once (negative U), and there the charge +1 lies 0.12 eV higher. (0/−2) isn't settled, and came out 5.26 eV above the valence-band top and 0.35 eV below the conduction-band bottom. It takes more than one electron at once (negative U), and there the charge −1 lies 0.12 eV higher.", "Counting from the valence-band top, the study from r²SCAN's energies, in the same gap, has (+2/+1) at 1.39 eV; (+1/0) at 1.42 eV; (0/−2) at 5.25 eV. Not all of that study's levels are settled.", "At a charge of +2, its nearest P (at first 1.57 Å away) moves about 0.85 Å outwards. At a charge of 0, its nearest P (at first 1.57 Å away) moves about 0.2 Å inwards. At a charge of −2, its nearest P (at first 1.57 Å away) moves about 0.55 Å inwards.", "HSE06 often makes so wide a gap too narrow, by a few tenths of an eV or, in the widest, by over 2 eV, so levels may lie further from one edge or both than is given, and one just inside the true gap may be missed."]}, "run_times": {"this_property": ["Our DFT code, r²SCAN single point (48 atoms, 18 k-points): 12 s on 16 vCPUs (Intel Xeon).", "Our DFT code, HSE06 single point with band energies (48 atoms, 8 k-points, bands at 1 k-point): 92 s on 16 vCPUs (AMD EPYC).", "Our DFT code, r²SCAN single point with band energies (48 atoms, 36 k-points, bands at 4 k-points): 18 s on 16 vCPUs (Intel Xeon).", "Our DFT code, r²SCAN DFPT Γ-point phonons, permittivity and Born charges with their ground state (48 atoms, 18 k-points, further k-points of its own for the field's response): 2.3 min on 16 vCPUs (AMD EPYC).", "pydefect, finite-size charge corrections, 17 runs: 2 to 4 s each on 4 vCPUs, summing to 39 s.", "Its runs, timed or not, include those on the perfect crystal, and the semilocal search for the defect's structures."]}}